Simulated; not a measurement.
{"material": "amorphous Be₀.₅Ta₀.₅O₁.₅N₀.₁₇ on GaN", "family": "amorphous insulators on GaN and silicon carbide", "design": {"channel": "GaN", "host": "Be", "guest": "Ta", "share": 0.5, "nitrogen": 0.1}, "what": "one cell of amorphous Be₀.₅Ta₀.₅O₁.₅N₀.₁₇", "formula": "Be21Ta21N7O63", "method": "Quenched from the melt with the learned potential PET-MAD, which also gave the vibrations, and relaxed with its cell in r²SCAN (our DFT code). The gap with vibrations is from one snapshot, so its difference from the gap at rest is noisy. A gap is at Γ. It passes over one filled level for every 20 anions, and up to as many empty ones that are spread over fewer than ten atoms. The optical permittivity is from r²SCAN in VASP.", "check_against_measurements": {"summary": "Barriers for holes were compared with 18 photoemission values from three groups, mostly of simple oxides on GaN. A change of insulator within one group's values was 0.63 eV off, against 1.03 eV for predicting no change, but among the metal oxides alone it was hardly better than predicting no change. Barriers for electrons failed the same check (1.6 eV off, no better than no change), and oxynitrides, the interface's own dipole and the other properties are unchecked.", "properties": {"barrier for holes": {"bar": "missed, with an error in a change of 0.63 eV, where 0.5 was allowed and predicting no change gives 1.03", "least_change_taken_as_resolved": "0.65 eV"}}, "failed": {"barrier for electrons": "an error in a change of 1.63 eV, against a bar of 0.50 and 1.60 for predicting no change"}}, "known_limit": "Against 12 measured cases on GaN and SiC, ten of this method's conduction edges were within about 0.8 eV, as often high as low. MgO's was about 3 eV too low, and that of an oxide of Al and Ti 1.5 eV too high. So a change in the barrier for electrons between insulators was no better than predicting none.", "caveats": ["By our own rule, a cell is partly crystallised if its cations' strongest Bragg peak is over half a perfect crystal's. Glassy ones have 0.15 to 0.4 of it, and some lie between.", "The hybrid's gaps of these glasses can miss those of real films by about 2 eV either way. Silica's is 9.9 eV against a measured 8.9 (Afanas'ev and Stesmans, 2000), and MgO's barriers on GaN are 2.3 eV for holes and 0.1 for electrons, against a measured 1.2 and 2.8 (Supardan and colleagues, 2019)."], "quench_ps": 14.4, "partly_crystallised": false, "density_g_cm3": 6.109, "optical_permittivity_zz": 3.913, "gap_ev": {"r2scan": 3.416, "hse06": 4.346, "dielectric_dependent_pbe0": 5.155, "dielectric_dependent_pbe0_with_vibrations": 5.179}, "cations": {"Be": {"anions_around": 3.381, "median_bond_angstrom": 1.581}, "Ta": {"anions_around": 5.571, "median_bond_angstrom": 1.966}}, "largest_force_left_ev_angstrom": 0.033, "structure_from_learned_potential": {"lattice_angstrom": [[11.231, 0.0, 0.0], [0.0, 11.231, 0.0], [0.0, 0.0, 11.231]], "sites_fractional": [["O", 0.9753, 0.0148, 0.6988], ["O", 0.9984, 0.7387, 0.237], ["O", 0.513, 0.3328, 0.4617], ["Be", 0.1396, 0.6895, 0.7342], ["O", 0.2156, 0.1471, 0.3445], ["Ta", 0.63, 0.0192, 0.2361], ["Ta", 0.3816, 0.4121, 0.5276], ["O", 0.7659, 0.3454, 0.2333], ["Ta", 0.2916, 0.2603, 0.2423], ["O", 0.1902, 0.871, 0.1661], ["O", 0.6419, 0.6992, 0.4849], ["O", 0.9779, 0.6876, 0.4501], ["N", 0.8719, 0.201, 0.0761], ["O", 0.8411, 0.6563, 0.7749], ["O", 0.7453, 0.3287, 0.4416], ["Ta", 0.3085, 0.694, 0.5096], ["Be", 0.5573, 0.3319, 0.0208], ["Ta", 0.809, 0.363, 0.0643], ["O", 0.4927, 0.0374, 0.1542], ["Ta", 0.6061, 0.3344, 0.3164], ["O", 0.1005, 0.5202, 0.3096], ["Be", 0.4637, 0.8289, 0.3495], ["Be", 0.9865, 0.5066, 0.0146], ["Be", 0.052, 0.4361, 0.2163], ["O", 0.6598, 0.1594, 0.3118], ["O", 0.1127, 0.3076, 0.1933], ["O", 0.6531, 0.6469, 0.0809], ["O", 0.0691, 0.381, 0.4997], ["Be", 0.9388, 0.3011, 0.8377], ["O", 0.368, 0.0602, 0.5137], ["N", 0.4883, 0.3595, 0.8994], ["O", 0.7056, 0.369, 0.6879], ["Be", 0.9198, 0.7649, 0.3494], ["O", 0.1261, 0.9252, 0.3889], ["N", 0.626, 0.9725, 0.5744], ["O", 0.2649, 0.9703, 0.9529], ["Ta", 0.2789, 0.4795, 0.9925], ["O", 0.6079, 0.6062, 0.8091], ["Be", 0.553, 0.621, 0.4091], ["N", 0.279, 0.316, 0.6294], ["O", 0.9054, 0.0109, 0.4845], ["Be", 0.2247, 0.1153, 0.9767], ["O", 0.0883, 0.1311, 0.9944], ["O", 0.5633, 0.4102, 0.1383], ["O", 0.4931, 0.6969, 0.2883], ["Ta", 0.9168, 0.6409, 0.6103], ["Be", 0.2193, 0.8532, 0.3121], ["Be", 0.8357, 0.2838, 0.3443], ["Be", 0.0276, 0.8285, 0.9262], ["N", 0.1223, 0.7871, 0.8373], ["O", 0.2079, 0.0104, 0.7152], ["O", 0.2781, 0.115, 0.1211], ["Ta", 0.0219, 0.1685, 0.1399], ["O", 0.7206, 0.4665, 0.9393], ["Be", 0.9089, 0.0647, 0.804], ["Ta", 0.2571, 0.8876, 0.8036], ["O", 0.4549, 0.255, 0.2612], ["O", 0.0155, 0.0148, 0.214], ["O", 0.9347, 0.3936, 0.9396], ["O", 0.2364, 0.5256, 0.527], ["O", 0.211, 0.7192, 0.3745], ["O", 0.8549, 0.1886, 0.8392], ["O", 0.359, 0.8956, 0.2839], ["O", 0.7393, 0.9975, 0.1126], ["Ta", 0.7515, 0.6433, 0.9112], ["Be", 0.7604, 0.394, 0.5626], ["O", 0.8976, 0.6317, 0.0109], ["O", 0.2624, 0.4418, 0.8303], ["O", 0.5902, 0.899, 0.3451], ["O", 0.4166, 0.8135, 0.4851], ["O", 0.4403, 0.5792, 0.4887], ["Ta", 0.7094, 0.8459, 0.4857], ["O", 0.4751, 0.1643, 0.7139], ["Be", 0.1591, 0.4497, 0.4129], ["O", 0.9365, 0.4547, 0.1436], ["Ta", 0.7656, 0.0988, 0.9711], ["O", 0.5944, 0.5109, 0.3245], ["O", 0.835, 0.5111, 0.5653], ["Ta", 0.3732, 0.2864, 0.7836], ["O", 0.8114, 0.8436, 0.3519], ["O", 0.8442, 0.8181, 0.5996], ["O", 0.6069, 0.0432, 0.9099], ["Ta", 0.5333, 0.5839, 0.1663], ["Ta", 0.5444, 0.8922, 0.9005], ["O", 0.4695, 0.4345, 0.6797], ["N", 0.4393, 0.8945, 0.7643], ["Be", 0.096, 0.0615, 0.6567], ["O", 0.6696, 0.2515, 0.0143], ["Ta", 0.335, 0.9523, 0.1249], ["O", 0.9876, 0.8399, 0.0478], ["O", 0.397, 0.5856, 0.0608], ["O", 0.1281, 0.5302, 0.0263], ["O", 0.4455, 0.8506, 0.0283], ["O", 0.858, 0.981, 0.8996], ["Be", 0.0777, 0.6543, 0.3389], ["Be", 0.2506, 0.1151, 0.4768], ["Ta", 0.1234, 0.4129, 0.6484], ["Be", 0.0503, 0.8806, 0.165], ["O", 0.9463, 0.2019, 0.3242], ["Be", 0.9514, 0.7217, 0.1049], ["O", 0.6819, 0.8013, 0.9044], ["Ta", 0.6007, 0.4418, 0.7911], ["O", 0.2846, 0.3775, 0.3708], ["O", 0.2547, 0.7404, 0.6641], ["O", 0.1221, 0.1181, 0.5364], ["Ta", 0.0327, 0.062, 0.397], ["Be", 0.9071, 0.9443, 0.6039], ["O", 0.0297, 0.3144, 0.7389], ["N", 0.0604, 0.5823, 0.6798], ["Ta", 0.4764, 0.0166, 0.6298], ["O", 0.3066, 0.3535, 0.0917], ["O", 0.2869, 0.1947, 0.8827]]}, "structure_after_r2scan": {"lattice_angstrom": [[11.191, 0.229, -0.075], [0.229, 11.082, -0.217], [-0.075, -0.217, 11.177]], "sites_fractional": [["O", 0.9862, 0.0242, 0.6877], ["O", 0.9958, 0.7443, 0.231], ["O", 0.5161, 0.3324, 0.4632], ["Be", 0.1226, 0.7066, 0.7324], ["O", 0.214, 0.15, 0.3394], ["Ta", 0.6631, 0.9893, 0.2426], ["Ta", 0.3812, 0.413, 0.531], ["O", 0.7668, 0.3447, 0.2343], ["Ta", 0.2965, 0.2562, 0.2405], ["O", 0.1984, 0.8626, 0.1629], ["O", 0.6489, 0.7009, 0.4933], ["O", 0.9588, 0.6951, 0.4378], ["N", 0.8752, 0.1964, 0.0725], ["O", 0.8248, 0.6516, 0.7669], ["O", 0.7472, 0.3186, 0.4429], ["Ta", 0.3075, 0.6979, 0.5153], ["Be", 0.5559, 0.3249, 0.0219], ["Ta", 0.8078, 0.3612, 0.0643], ["O", 0.5193, 0.9929, 0.1563], ["Ta", 0.6082, 0.326, 0.3171], ["O", 0.1006, 0.5242, 0.31], ["Be", 0.4612, 0.8369, 0.3655], ["Be", 0.982, 0.5023, 0.0173], ["Be", 0.0556, 0.4391, 0.2126], ["O", 0.6716, 0.1441, 0.2995], ["O", 0.1193, 0.3086, 0.1903], ["O", 0.6501, 0.6437, 0.089], ["O", 0.0709, 0.3851, 0.4933], ["Be", 0.9329, 0.2995, 0.8302], ["O", 0.3721, 0.0719, 0.5055], ["N", 0.4866, 0.3561, 0.9007], ["O", 0.7076, 0.3699, 0.6881], ["Be", 0.9061, 0.7766, 0.3347], ["O", 0.1294, 0.926, 0.3896], ["N", 0.6215, 0.9682, 0.5939], ["O", 0.2793, 0.9692, 0.9526], ["Ta", 0.2763, 0.4796, 1.0], ["O", 0.5949, 0.6053, 0.8196], ["Be", 0.5552, 0.6206, 0.4176], ["N", 0.2773, 0.3168, 0.6267], ["O", 0.9045, 0.0154, 0.4755], ["Be", 0.2362, 0.1112, 0.9801], ["O", 0.0982, 0.1218, 0.9986], ["O", 0.5636, 0.4062, 0.1402], ["O", 0.4933, 0.6994, 0.3043], ["Ta", 0.9053, 0.6443, 0.6025], ["Be", 0.2221, 0.8513, 0.3103], ["Be", 0.8404, 0.2889, 0.3433], ["Be", 0.9904, 0.8742, 0.9119], ["N", 0.0986, 0.8191, 0.8248], ["O", 0.2218, 0.0173, 0.7087], ["O", 0.2984, 0.1091, 0.1219], ["Ta", 0.0265, 0.1687, 0.1404], ["O", 0.7179, 0.4614, 0.9399], ["Be", 0.9177, 0.0655, 0.7963], ["Ta", 0.2494, 0.8883, 0.8017], ["O", 0.4626, 0.2454, 0.2594], ["O", 0.0211, 0.0148, 0.2119], ["O", 0.934, 0.388, 0.9399], ["O", 0.2348, 0.5314, 0.532], ["O", 0.2122, 0.7186, 0.3775], ["O", 0.8533, 0.1846, 0.8358], ["O", 0.3575, 0.8981, 0.294], ["O", 0.7583, 0.9878, 0.1006], ["Ta", 0.7472, 0.6416, 0.9098], ["Be", 0.7617, 0.3902, 0.5639], ["O", 0.8948, 0.6284, 0.0085], ["O", 0.2558, 0.4458, 0.8351], ["O", 0.5804, 0.9078, 0.3661], ["O", 0.4085, 0.8281, 0.5067], ["O", 0.4425, 0.5828, 0.4981], ["Ta", 0.7033, 0.8532, 0.4917], ["O", 0.4606, 0.1492, 0.7201], ["Be", 0.1615, 0.4548, 0.4127], ["O", 0.9335, 0.4519, 0.1461], ["Ta", 0.7675, 0.0907, 0.968], ["O", 0.5943, 0.5063, 0.3309], ["O", 0.8358, 0.5057, 0.5584], ["Ta", 0.368, 0.2834, 0.787], ["O", 0.7914, 0.8635, 0.3319], ["O", 0.8483, 0.8299, 0.5986], ["O", 0.6087, 0.0401, 0.911], ["Ta", 0.5327, 0.5835, 0.1741], ["Ta", 0.5362, 0.8906, 0.9068], ["O", 0.465, 0.4324, 0.6845], ["N", 0.4384, 0.8821, 0.7671], ["Be", 0.1062, 0.0705, 0.6525], ["O", 0.6724, 0.2447, 0.0116], ["Ta", 0.3474, 0.939, 0.1298], ["O", 0.9914, 0.8398, 0.0403], ["O", 0.391, 0.5854, 0.0727], ["O", 0.1225, 0.5268, 0.0392], ["O", 0.4404, 0.825, 0.0255], ["O", 0.8826, 0.973, 0.8877], ["Be", 0.0686, 0.6601, 0.3369], ["Be", 0.2523, 0.1282, 0.4737], ["Ta", 0.1186, 0.4157, 0.6459], ["Be", 0.0581, 0.8801, 0.1552], ["O", 0.9533, 0.2087, 0.3205], ["Be", 0.9562, 0.7251, 0.0936], ["O", 0.6821, 0.8026, 0.9125], ["Ta", 0.597, 0.4385, 0.7947], ["O", 0.2891, 0.379, 0.3717], ["O", 0.2487, 0.739, 0.6726], ["O", 0.1246, 0.1281, 0.534], ["Ta", 0.0349, 0.0663, 0.3958], ["Be", 0.9152, 0.9516, 0.5944], ["O", 0.0224, 0.3196, 0.7307], ["N", 0.0515, 0.5931, 0.6746], ["Ta", 0.4604, 0.9998, 0.6274], ["O", 0.3117, 0.3524, 0.0958], ["O", 0.2827, 0.1997, 0.8886]]}, "run_times": ["r²SCAN and HSE06 on the channel's crystal in our DFT code (4 atoms): 11 s on 16 vCPUs (Intel Xeon).", "melt, quench and vibrations of the glass with PET-MAD, 6 runs (112 atoms): 2,240 to 4,378 s each on 4 vCPUs (AMD EPYC).", "r²SCAN relaxation of the glass in our DFT code, 6 runs (112 atoms): 217 to 335 s each on 16 vCPUs (Intel Xeon).", "levels of the glass in our DFT code, once with HSE06 and twice with dielectric-dependent PBE0, 6 runs (112 atoms): 156 to 356 s each on 16 vCPUs (AMD EPYC, Intel Xeon).", "melt and quench of the insulator on the channel with PET-MAD, 10 runs (294 atoms): 914 to 3,107 s each on 16 vCPUs (AMD EPYC, Intel Xeon).", "r²SCAN relaxation of the stack in our DFT code, 10 runs (384 atoms): 375 to 1,155 s each on 16 vCPUs (AMD EPYC, Intel Xeon)."]}